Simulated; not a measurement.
{"formula": "BaIrAl9", "space_group": "P6_3/mmc", "property": "surface energy and work function", "of": {"face": "(0 0 0 1)", "terminations": ["BaIrAl3, with 3 Al at 2.00 Å beneath it as cut", "3 Al, with 3 Al at 0.20 Å beneath it as cut"]}, "method": {"name": "r²SCAN on a slab", "program": "dft", "known_error": "In our r²SCAN tests, work functions were 0.2 eV too low on average and up to 0.7 (37 faces of 16 crystals), and five elements' mean surface energies within 21% of measurement; compounds' are untested."}, "notes": ["The surface stress is rough: in our test on one face of a metal, it went from 0.8 to 1.9 N/m with the mesh and the thickness.", "The cut breaks 24.1 Al–Al (2.80 to 2.99 Å), 12.1 Ba–Al (3.41 to 3.53 Å) and 6.0 Ir–Al (2.57 Å) bonds per nm², for the two new faces together.", "The slab's two sides differ, so its energy and stress are their means, and any pair of numbers is in the order of the terminations.", "The slab is bare and stoichiometric. A learned potential (PET-OMat) chose its cut and starting positions, from which r²SCAN relaxed it, with its middle held. A reconstruction may have been missed, and no other thickness was tried.", "The values leave out spin–orbit coupling."], "values": {"mean_surface_energy_J_per_m2": 1.12, "work_function_eV": [3.8, 4.31], "mean_tensile_surface_stress_averaged_over_directions_N_per_m": 2.6, "outer_atoms_move_out_from_slab_middle_A": [{"Ba": 0.23, "Ir": -0.09, "Al": -0.01}, {"Al": 0.01}]}, "structure": {"cell": {"a": 7.577, "c": 8.392}, "sites": [["Ba", "2b", 0, 0, 0.25], ["Ir", "2c", "1/3", "2/3", 0.25], ["Al", "6h", 0.5268, 0.0536, 0.25], ["Al", "12k", 0.2104, 0.4208, 0.0117]], "relaxed_in": "r²SCAN", "starting_structure": "a guess, made by putting other elements into another crystal's structure, and relaxing or resizing it with learned potentials", "slab": {"atoms": 44, "thickness_A": 16.8, "surface_cell": {"a": 7.58, "b": 7.58, "gamma": 120.0}}}, "ground_state": {"method": "r²SCAN", "program": "dft", "energy_above_hull_meV_per_atom": 0, "magnetic_order": "none"}, "run_times": {"this_property": ["The learned potential PET-OMat, first guess at the structure, which DFT may not use (22 atoms): 9 s on 4 vCPUs (AMD EPYC).", "The learned potential PET-OMat, screening and relaxations of candidate slabs, 3 runs (at most 112 atoms): from 41 s (1 face) to 4.6 min (13 faces) on 16 vCPUs (AMD EPYC), summing to 8.4 min.", "r²SCAN relaxation in a fixed cell, 4 runs (cell with vacuum): from 30 s (44 atoms, 25 k-points, 4 steps) to 50 s (44 atoms, 25 k-points, 5 steps) on 16 vCPUs, summing to 2.5 min.", "r²SCAN single point, 7 runs: from 9 s (22 atoms, 8×8×8 k-mesh) to 46 s (44 atoms, 56 k-points, cell with vacuum) on 16 vCPUs (AMD EPYC), summing to 3.8 min.", "Together these used 3.9 vCPU-hours.", "These runs were for 4 cuts of its faces together."]}}